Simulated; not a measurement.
{"material": "amorphous SiO₂/largely crystalline HfO₂ with an oxide layer of 75% B and 25% Zr", "family": "dipole layers between amorphous silica and largely crystalline hafnia", "design": {"dopant": "B", "codopant": "Zr", "share": 25}, "added_cations_1e14_per_cm2": {"B": 5.44, "Zr": 1.81}, "method": "Learned potentials made this structure. NEP89 quenched the two films, and PET-MAD relaxed them, and then, with every mass set to 25 u, melted the middle of the stack at 5000 K, held it at 3200 K for 4.5 ps, cooled it to 1400 K in 9 ps and then to 100 K, and relaxed it. r²SCAN at 500 eV (PAW, Γ point, dipole correction) then relaxed it for up to 12 steps, towards 0.12 eV/Å. Atoms tagged 0 stayed where the potentials put them, and those tagged 2 moved as one body. The undoped stacks' and crystalline oxides' values were calculated beforehand in the DFT code, with the same PAW files. A threshold shift is the vacuum step of a blank, which is the same stack with a layer of HfO₂, less this stack's.", "check_against_measurements": "This method missed its check: for six elements, differences between mean shifts were 0.32 V off, where 0.25 was allowed and predicting no change gives 0.44. That supports a large change's direction, and not its size. The other quantities are unchecked. No measured shift was compared for B. No measured shift was compared for Zr.", "limits": "There is no silicon channel, gate metal or fixed charge, and the layer was put at the interface by hand. The potentials have no explicit long-range electrostatics. PET-MAD's energies favour large dipoles more than r²SCAN's do, so it probably exaggerates differences between layers. The slab's free faces can set its gap. The melt's height is fixed by an assumed volume for each oxide, which the added thickness mostly repeats.", "note": "This is one small glass. Its step scatters from glass to glass by 0.6 to 1.2 V, depending on the layer, so only the mean of many is a prediction. A state's shares are as the DFT code divides it among the atoms, and another division would give other shares.", "zero_of_the_shifts": "The blank only adds HfO₂ to HfO₂, which should shift nothing, yet its vacuum step lies 0.26 ± 0.05 V from that of the stack with no layer, for an unknown cause. So the zero of these shifts is unsure by about that much, and those from the blank were mostly more negative than the measured ones. This layer's mean shift is negative from the blank and positive from the stack with no layer, so the calculation doesn't show which way it moves a threshold.", "threshold_shift_of_all_cells_V": {"mean": -0.006, "standard_error": 0.083, "cells": 126, "mean_from_the_stack_with_no_layer": 0.252}, "r2SCAN": {"vacuum_step_hafnia_less_silica_eV": -0.807, "slab_gap_eV": 3.356, "highest_filled_state_shares": {"O": 0.95, "Si": 0.0, "Hf": 0.05, "Zr": 0.0, "B": 0.0}, "lowest_empty_state_shares": {"O": 0.36, "Si": 0.0, "Hf": 0.15, "Zr": 0.48, "B": 0.01}, "threshold_shift_V": -0.161, "largest_force_left_eV_per_angstrom": 0.098, "dopants": {"B": {"effective_coordination_number": 2.98, "oxygen_bond_angstrom": 1.373, "share_of_its_oxygens_on_Si": 0.25, "share_of_its_oxygens_on_Hf": 0.56}, "Zr": {"effective_coordination_number": 5.48, "oxygen_bond_angstrom": 2.091, "share_of_its_oxygens_on_Si": 0.2, "share_of_its_oxygens_on_Hf": 0.8}}, "Si_O_Si_bridges": 44, "oxygens_on_one_Si": 8, "O_O_bonds": 0}, "structure_from_the_learned_potentials": {"cell_angstrom": [10.5, 10.5, 29.0], "elements": "O O O Si O O Si O O Si Si Si O O Si Si O Si O Si O Si Si Si O O Si O Si O O O Si Si O O Si O O Si O O Si O O O O O O O O O O Si O Si Si O O Si O O O O O O O O Si O O O O Hf Hf O O O O O O O O Hf Hf O O Hf O O O Hf O O O O Hf Hf O O O O Hf O Hf O O O Hf O Hf Hf O O O O O Hf Hf Hf O O O Hf Hf O O Hf O Hf O O O Hf O Hf O O O O Hf O Hf O O O O Zr B B O O O B O B Zr O O O O O O B B", "tags": "011011110011110001000010000011011101011110111101000011001110011110001010212112212221211212111111112222111222212212111221122122111222221121122211111111111111111111111", "positions_angstrom": [[9.99, 1.163, 5.512], [6.822, 1.197, 10.992], [2.315, 7.12, 13.335], [6.334, 0.602, 7.302], [10.129, 8.079, 9.43], [8.489, 2.447, 12.47], [8.053, 2.232, 10.929], [0.576, 9.311, 11.294], [8.33, 4.993, 8.005], [7.31, 4.896, 9.269], [0.123, 1.918, 9.459], [4.42, 8.648, 10.088], [8.344, 9.537, 10.728], [0.509, 3.12, 10.469], [10.016, 8.405, 7.893], [2.273, 7.023, 7.122], [2.165, 5.665, 6.224], [8.405, 6.076, 11.828], [5.89, 4.426, 8.588], [10.462, 2.546, 6.301], [2.137, 4.033, 8.293], [7.879, 7.685, 6.079], [3.267, 4.337, 12.056], [8.198, 4.75, 6.388], [9.816, 9.944, 7.392], [5.176, 10.099, 6.75], [4.969, 8.501, 6.972], [7.59, 0.715, 6.283], [9.346, 2.501, 13.818], [7.513, 6.054, 10.412], [8.616, 7.689, 7.516], [1.67, 4.431, 12.43], [0.49, 4.496, 11.305], [9.679, 8.638, 10.86], [2.608, 6.528, 8.647], [7.682, 3.588, 10.18], [9.007, 10.452, 6.067], [9.219, 3.957, 14.554], [3.384, 4.57, 10.455], [6.976, 10.26, 10.264], [2.107, 0.539, 12.231], [3.49, 7.952, 6.527], [3.836, 7.033, 12.755], [9.254, 7.459, 11.874], [9.185, 1.473, 10.045], [3.888, 3.605, 14.841], [8.546, 9.016, 5.315], [9.546, 4.901, 11.858], [6.987, 0.029, 8.667], [0.841, 7.789, 7.171], [8.214, 6.169, 5.545], [1.482, 3.083, 5.94], [4.029, 7.527, 11.219], [1.175, 0.729, 13.549], [6.249, 7.796, 6.234], [5.566, 3.624, 7.189], [2.3, 5.172, 9.419], [4.705, 1.48, 14.138], [1.232, 0.768, 9.665], [2.477, 4.132, 6.708], [10.492, 2.224, 7.884], [7.462, 0.234, 18.054], [5.695, 9.406, 10.721], [3.08, 9.588, 10.101], [4.184, 5.462, 12.75], [5.664, 2.043, 7.502], [4.088, 3.887, 6.561], [4.992, 8.235, 8.561], [1.784, 10.275, 10.817], [6.736, 4.058, 6.141], [0.952, 5.587, 10.213], [9.41, 3.754, 5.958], [3.564, 0.371, 21.671], [8.756, 0.245, 19.63], [2.152, 5.628, 22.156], [0.423, 2.196, 13.528], [2.393, 9.068, 19.973], [8.773, 2.13, 23.636], [8.775, 9.125, 23.637], [7.666, 5.671, 19.956], [1.037, 0.379, 21.871], [6.288, 3.88, 21.871], [0.715, 9.129, 23.683], [0.156, 4.305, 15.922], [10.068, 0.378, 23.263], [1.871, 7.848, 17.778], [4.105, 5.674, 18.372], [2.153, 9.128, 22.156], [7.559, 9.06, 20.041], [8.774, 5.63, 23.638], [0.773, 4.373, 18.119], [1.462, 2.311, 18.077], [8.265, 3.07, 17.602], [4.927, 8.455, 18.28], [6.441, 4.783, 16.059], [1.184, 8.145, 15.137], [4.526, 4.61, 16.44], [6.623, 8.882, 17.327], [8.816, 7.373, 21.679], [3.523, 9.126, 23.629], [8.816, 0.374, 21.68], [0.714, 2.129, 23.684], [8.754, 7.392, 19.618], [5.583, 3.527, 19.049], [7.531, 1.575, 16.545], [6.289, 0.381, 21.87], [3.563, 3.875, 21.673], [1.035, 3.878, 21.868], [4.816, 7.378, 23.258], [0.064, 0.982, 18.889], [7.404, 9.129, 22.164], [2.151, 2.129, 22.156], [10.037, 9.05, 19.604], [5.962, 2.128, 23.684], [3.241, 3.299, 17.595], [9.021, 7.708, 15.09], [7.781, 2.013, 20.104], [4.816, 0.377, 23.256], [10.068, 3.878, 23.262], [3.704, 3.948, 19.486], [0.574, 2.482, 16.322], [1.038, 7.378, 21.87], [6.289, 7.38, 21.873], [7.477, 3.762, 19.272], [4.816, 3.878, 23.257], [5.963, 5.628, 23.685], [4.136, 6.404, 15.647], [7.742, 6.01, 15.181], [10.222, 9.4, 16.857], [7.403, 2.129, 22.163], [3.521, 2.126, 23.626], [3.523, 5.63, 23.628], [0.716, 5.627, 23.683], [10.068, 7.377, 23.262], [5.664, 1.961, 16.245], [1.123, 9.648, 18.572], [3.565, 7.374, 21.671], [2.343, 2.462, 19.919], [9.305, 5.639, 16.519], [8.813, 3.877, 21.68], [7.404, 5.629, 22.165], [5.963, 9.13, 23.684], [3.423, 7.497, 19.065], [2.015, 5.54, 19.854], [2.182, 0.45, 17.297], [1.255, 5.863, 15.246], [8.759, 1.426, 14.917], [0.034, 7.354, 16.636], [2.762, 0.361, 16.035], [4.172, 2.715, 13.849], [8.126, 7.718, 17.73], [3.889, 2.932, 12.53], [6.26, 7.496, 15.694], [0.898, 5.432, 19.008], [10.445, 6.416, 18.909], [4.854, 1.193, 15.454], [9.263, 9.678, 15.105], [7.563, 5.932, 13.201], [4.842, 7.766, 13.811], [4.134, 0.176, 16.044], [7.325, 10.02, 15.727], [10.426, 10.213, 13.631], [2.082, 0.575, 14.891], [5.03, 7.236, 15.067], [1.652, 7.048, 14.525]]}, "structure_after_r2SCAN": {"cell_angstrom": [10.5, 10.5, 29.0], "elements": "O O O Si O O Si O O Si Si Si O O Si Si O Si O Si O Si Si Si O O Si O Si O O O Si Si O O Si O O Si O O Si O O O O O O O O O O Si O Si Si O O Si O O O O O O O O Si O O O O Hf Hf O O O O O O O O Hf Hf O O Hf O O O Hf O O O O Hf Hf O O O O Hf O Hf O O O Hf O Hf Hf O O O O O Hf Hf Hf O O O Hf Hf O O Hf O Hf O O O Hf O Hf O O O O Hf O Hf O O O O Zr B B O O O B O B Zr O O O O O O B B", "tags": "011011110011110001000010000011011101011110111101000011001110011110001010212112212221211212111111112222111222212212111221122122111222221121122211111111111111111111111", "positions_angstrom": [[9.99, 1.163, 5.512], [6.85, 1.204, 10.993], [2.432, 7.176, 13.261], [6.334, 0.602, 7.302], [10.124, 8.065, 9.423], [8.564, 2.446, 12.433], [8.086, 2.231, 10.908], [0.595, 9.326, 11.243], [8.33, 4.993, 8.005], [7.31, 4.896, 9.269], [0.15, 1.916, 9.452], [4.452, 8.649, 10.073], [8.356, 9.541, 10.73], [0.537, 3.111, 10.472], [10.016, 8.405, 7.893], [2.273, 7.023, 7.122], [2.165, 5.665, 6.224], [8.427, 6.082, 11.813], [5.89, 4.426, 8.588], [10.462, 2.546, 6.301], [2.137, 4.033, 8.293], [7.879, 7.685, 6.079], [3.279, 4.35, 12.037], [8.198, 4.75, 6.388], [9.816, 9.944, 7.392], [5.176, 10.099, 6.75], [4.969, 8.501, 6.972], [7.59, 0.715, 6.283], [9.46, 2.485, 13.751], [7.516, 6.053, 10.412], [8.616, 7.689, 7.516], [1.683, 4.475, 12.42], [0.504, 4.499, 11.29], [9.695, 8.643, 10.847], [2.608, 6.528, 8.647], [7.704, 3.582, 10.158], [9.007, 10.452, 6.067], [9.354, 3.943, 14.481], [3.384, 4.594, 10.44], [6.988, 10.271, 10.265], [2.197, 0.534, 12.144], [3.49, 7.952, 6.527], [3.953, 7.027, 12.709], [9.281, 7.463, 11.861], [9.212, 1.464, 10.026], [4.01, 3.572, 14.776], [8.546, 9.016, 5.315], [9.557, 4.902, 11.827], [6.987, 0.029, 8.667], [0.841, 7.789, 7.171], [8.214, 6.169, 5.545], [1.482, 3.083, 5.94], [4.115, 7.493, 11.168], [1.293, 0.739, 13.474], [6.249, 7.796, 6.234], [5.566, 3.624, 7.189], [2.296, 5.175, 9.41], [4.838, 1.476, 14.001], [1.268, 0.772, 9.618], [2.477, 4.132, 6.708], [10.492, 2.224, 7.884], [7.635, 0.194, 17.962], [5.704, 9.427, 10.718], [3.095, 9.552, 10.054], [4.242, 5.443, 12.72], [5.664, 2.043, 7.502], [4.088, 3.887, 6.561], [4.992, 8.235, 8.561], [1.818, 10.267, 10.759], [6.736, 4.058, 6.141], [0.941, 5.582, 10.186], [9.41, 3.754, 5.958], [3.76, 0.306, 21.545], [8.947, 0.196, 19.515], [2.347, 5.563, 22.03], [0.535, 2.2, 13.435], [2.583, 9.03, 19.857], [8.968, 2.065, 23.509], [8.97, 9.06, 23.51], [7.849, 5.618, 19.84], [1.232, 0.314, 21.744], [6.483, 3.815, 21.745], [0.91, 9.064, 23.556], [0.337, 4.291, 15.797], [10.264, 0.313, 23.136], [2.027, 7.815, 17.682], [4.28, 5.621, 18.289], [2.348, 9.063, 22.03], [7.741, 8.995, 19.9], [8.969, 5.565, 23.512], [0.972, 4.346, 17.983], [1.629, 2.272, 17.956], [8.423, 3.03, 17.499], [5.095, 8.395, 18.182], [6.6, 4.757, 16.028], [1.324, 8.186, 15.075], [4.689, 4.584, 16.367], [6.813, 8.849, 17.281], [9.012, 7.308, 21.552], [3.718, 9.061, 23.503], [9.012, 0.309, 21.553], [0.91, 2.064, 23.557], [8.94, 7.33, 19.503], [5.76, 3.475, 18.929], [7.687, 1.528, 16.456], [6.484, 0.316, 21.744], [3.759, 3.81, 21.546], [1.231, 3.813, 21.742], [5.012, 7.313, 23.131], [0.236, 0.944, 18.78], [7.6, 9.064, 22.037], [2.346, 2.064, 22.029], [10.225, 8.988, 19.482], [6.158, 2.064, 23.558], [3.412, 3.251, 17.491], [9.19, 7.659, 15.0], [7.956, 1.95, 19.982], [5.011, 0.312, 23.13], [10.264, 3.813, 23.136], [3.88, 3.882, 19.38], [0.722, 2.467, 16.211], [1.233, 7.313, 21.743], [6.485, 7.315, 21.746], [7.652, 3.707, 19.173], [5.012, 3.813, 23.13], [6.158, 5.563, 23.558], [4.3, 6.376, 15.57], [7.894, 5.992, 15.156], [10.355, 9.385, 16.779], [7.598, 2.064, 22.036], [3.717, 2.062, 23.5], [3.719, 5.565, 23.501], [0.912, 5.562, 23.556], [10.264, 7.312, 23.135], [5.838, 1.915, 16.095], [1.305, 9.616, 18.473], [3.761, 7.309, 21.545], [2.504, 2.403, 19.801], [9.49, 5.594, 16.442], [9.009, 3.812, 21.553], [7.599, 5.564, 22.038], [6.158, 9.066, 23.557], [3.592, 7.454, 18.966], [2.191, 5.478, 19.742], [2.35, 0.421, 17.175], [1.404, 5.899, 15.162], [8.901, 1.396, 14.838], [0.184, 7.336, 16.564], [2.924, 0.346, 15.913], [4.251, 2.696, 13.763], [8.31, 7.641, 17.605], [3.866, 2.92, 12.47], [6.416, 7.486, 15.628], [1.086, 5.387, 18.888], [10.63, 6.367, 18.805], [5.014, 1.16, 15.308], [9.405, 9.625, 15.018], [7.604, 5.929, 13.191], [4.986, 7.75, 13.742], [4.293, 0.147, 15.903], [7.483, 9.976, 15.656], [10.558, 10.216, 13.559], [2.236, 0.603, 14.783], [5.195, 7.213, 14.993], [1.786, 7.092, 14.455]]}, "run_times": ["melt and quench of 2 cells with the learned potential PET-MAD, 64 runs (165 atoms): 2,003 to 8,393 s each on 4 vCPUs (AMD EPYC, Intel Xeon).", "r²SCAN relaxation, 128 runs (165 atoms): 113 to 844 s each on 16 vCPUs (AMD EPYC, Intel Xeon).", "HSE06 single point, 4 runs (165 atoms): 447 to 680 s each on 16 vCPUs (AMD EPYC, Intel Xeon)."]}